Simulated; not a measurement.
{"formula": "Na2BaSi2O6", "space_group": "P2_1", "property": "orbital make-up of the electronic states", "method": {"name": "r²SCAN, with Löwdin's projections of the states", "program": "our DFT code", "known_error": "In our tests on 61 crystals, our DFT code and VASP agreed within 0.05 eV on a centre and 1 point on a share nine times in ten, but another choice of orbitals often changes a share by 10 to 60% of itself, and typically moves a centre by 0.1 eV, or by 0.3 for an early metal's d and 0.7 for a metal's p."}, "notes": ["Our DFT code projects the states on free atoms' orbitals, made orthogonal by Löwdin's method, and our own script averages over energy, so counts and shares are approximate.", "A shell's centre is the mean energy of the middle 80% of its filled states, over all its element's atoms, and its marks are the means around their 10% and 90% points. Its count includes its share of the bonds, so a formally empty shell has one too.", "What a shell has below the lowest energy that is counted, as in the 2s bands of N, O and F, is left out, so its count can be short.", "Energies are from the valence-band top, and states are counted down to −12 eV, or −17 for Ba 5p. A shell may have gaps between its marks, so its centre is a mean and needn't be a level. Weight in a distant band can pull a mark far out, and the centre too.", "The shares of the highest filled and the lowest empty state are means over any states that are degenerate with them. Those within 0.3 eV can differ, since a flatter band nearby can outweigh that state.", "The empty d shell of Ba is projected on for the shares, and not for the counts.", "The d shell of Ba is wide enough to take in part of the neighbours' states, so its weight in the filled states can be too high.", "These states are calculated without spin–orbit coupling, which would split Ba 5p.", "The remaining notes are on the crystal's structure and ground state.", "The gap in r²SCAN is typically 20 to 30% too narrow, by our tests."], "caution": "Some of these results are doubtful; see the notes after them.", "structure": {"cell": {"a": 5.708, "b": 4.77, "c": 11.366, "beta": 91.47}, "sites": [["Na", "2a", 0.1818, -0.0022, 0.4851], ["Na", "2a", 0.3006, 0.5, 0.3211], ["Ba", "2a", 0.2518, 1.0121, 0.0971], ["Si", "2a", 0.2206, 0.9488, 0.8042], ["Si", "2a", 0.3218, 0.4567, 0.652], ["O", "2a", 0.0128, 0.5282, 0.1276], ["O", "2a", 0.1739, 0.6247, 0.7549], ["O", "2a", 0.2248, 0.5182, 0.5214], ["O", "2a", 0.2532, 0.1224, 0.679], ["O", "2a", 0.4024, 0.002, 0.3221], ["O", "2a", 0.4572, 0.9756, 0.8826]], "relaxed_in": "r²SCAN", "starting_structure": "a measured one from the Crystallography Open Database"}, "values": {"filled_shells": {"Ba 5p": {"electrons_per_atom": 5.9, "centre_eV": -10.06, "lower_mark_eV": -10.2, "upper_mark_eV": -9.2}, "Si 3p": {"electrons_per_atom": 0.9, "centre_eV": -3.81, "lower_mark_eV": -6.8, "upper_mark_eV": -1.4}, "O 2p": {"electrons_per_atom": 5.2, "centre_eV": -2.01, "lower_mark_eV": -5.3, "upper_mark_eV": -0.4}}, "shares_within_0.3_eV_of_the_valence_band_top_percent": {"O 2p": 96, "Ba 5d": 1, "the rest": 3}, "shares_within_0.3_eV_of_the_conduction_band_bottom_percent": {"Ba 5d": 3, "O 2p": 2, "the rest": 95}, "shares_of_the_highest_filled_state_percent": {"O 2p": 97, "the rest": 2}, "shares_of_the_lowest_empty_state_percent": {"Ba 5d": 2, "the rest": 98}}, "ground_state": {"method": "r²SCAN", "program": "our DFT code", "energy_above_hull_meV_per_atom": 8, "magnetic_order": "none"}, "notes_on_the_results": {"notes": ["The highest energy at which Ba 5p holds most of the states is −9.86 eV, and the next band begins 1.95 eV above that.", "The rest of the states lies in shells that aren't named, such as most elements' outer s, or in no orbital, as between the atoms. At the conduction-band bottom it is so large that the named shells are a poor description. Most metals' empty p shells aren't projected on, so their neighbours' counts and shares take in part of that weight."]}, "run_times": {"this_property": ["Our DFT code, r²SCAN single point with density of states, 2 runs (22 atoms, 90 k-points, 600-point k-mesh for the density of states): 80 to 87 s each on 16 vCPUs (AMD EPYC).", "Of these, the runs added for the analysis of the shells (methods run: r²SCAN) used 23 vCPU-minutes.", "Of these, the runs added for the analysis of the band edges (methods run: r²SCAN) used 21 vCPU-minutes.", "A calculation may also rest on runs that weren't added for it."]}}